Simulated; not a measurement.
{"formula": "PrNi2Bi2", "space_group": "P4/nmm", "property": "plasma frequency and Fermi velocity", "method": {"name": "r²SCAN", "program": "Our DFT code and BoltzTraP2 26.3.1", "known_error": "In our tests on 28 metals, its plasma frequencies missed the measured ones by 13% in the median and were mostly too high, most of all in the magnets Fe and FeSn, at 1.7 and 2.6 times the measured."}, "notes": ["BoltzTraP2 interpolated the bands from 600 irreducible k-points. The sums over the Fermi surface are at 300 K, without spin–orbit coupling. The plasma frequency is Drude's, unscreened. All electrons are taken to have one mean free path λ, which isn't calculated. Correlations that make electrons heavier are left out.", "The remaining notes are on the crystal's structure and ground state.", "Pr is calculated as trivalent, with its 4f electrons held in the core, so their moment and levels are left out. Its PAW file is pslibrary's, regenerated with an added f projector that was set by agreement with VASP.", "The ground state's values with spin–orbit coupling are our DFT code's without it, plus the changes that VASP finds in r²SCAN, since our DFT code can't add it with our PAW files that hold 4f electrons in the core."], "caution": "The crystal's structure or ground state is in some doubt; see the notes after the results.", "values": {"plasma_frequency_eV": 3.67, "rms_fermi_velocity_1e5_m_per_s": 5.32, "resistivity_times_mean_free_path_1e-16_ohm_m2": 20.6, "lowest_plasma_frequency_eV": 3.04, "highest_plasma_frequency_eV": 3.95, "resistivity_times_mean_free_path_along_best_axis_1e-16_ohm_m2": 17.8, "resistivity_times_mean_free_path_along_worst_axis_1e-16_ohm_m2": 30.4}, "structure": {"origin_choice": 2, "cell": {"a": 4.634, "c": 10.125}, "sites": [["Pr", "2c", 0.25, 0.25, 0.2317], ["Ni", "2a", 0.75, 0.25, 0], ["Ni", "2c", 0.25, 0.25, 0.6235], ["Bi", "2b", 0.75, 0.25, 0.5], ["Bi", "2c", 0.25, 0.25, 0.8755]], "relaxed_in": "r²SCAN", "starting_structure": "a calculated one from the Materials Project"}, "ground_state": {"method": "r²SCAN", "program": "our DFT code", "energy_above_hull_meV_per_atom": 117, "magnetic_order_without_4f_moments": "none"}, "notes_on_the_results": {"notes": ["The plasma frequency is 3.95 eV in the ab plane and 3.04 along c, with a root mean square of 3.67. On their own k-mesh, these sums have 0.40 states per eV and atom at the Fermi level.", "The resistivity times λ is 17.8 × 10⁻¹⁶ Ω m² in the ab plane and 30.4 along c, with a harmonic mean of 20.6.", "The remaining notes are on the crystal's structure and ground state.", "Learned potentials relaxed some other structures of this formula and put them higher, and DFT didn't calculate them, so one may still be lower."]}, "run_times": {"this_property": ["Our DFT code, r²SCAN single point with band energies (10 atoms, 196 k-points, bands at 50 k-points): 15 s on 4 vCPUs (AMD EPYC).", "Our DFT code, r²SCAN single point with band energies, 6 runs (10 atoms, 196 k-points): from 14 s (bands at 105 k-points) to 26 s (bands at 600 k-points) on 16 vCPUs (AMD EPYC), summing to 2.0 min.", "BoltzTraP2, band interpolation and Boltzmann transport, 4 runs (10 atoms, 7 bands): from 4 s (50 irreducible k-points) to 5 s (252 irreducible k-points) on 4 vCPUs (AMD EPYC), summing to 17 s.", "Together these used 35 vCPU-minutes."]}}